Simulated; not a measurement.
{"formula": "RbBr", "space_group": "Pm-3m", "property": "band gap under pressure", "method": {"name": "r²SCAN+rVV10, from cells of slightly less and more volume with the shape and atoms relaxed, at 0 K", "program": "dft", "known_error": "In our tests of r²SCAN on nine mostly stiff crystals without moments, the gap's dE/d ln V was on average 1.0 eV from the measured one and its dE/dP 7 meV per GPa, though a soft crystal's error per GPa can be many times that."}, "notes": ["The remaining notes are on the crystal's structure and ground state.", "The gap of a halide in r²SCAN+rVV10 is typically 25 to 35% too narrow, by our tests."], "structure": {"cell": {"a": 4.076}, "sites": [["Rb", "1a", 0, 0, 0], ["Br", "1b", 0.5, 0.5, 0.5]], "relaxed_in": "r²SCAN+rVV10", "starting_structure": "a calculated one from the Materials Project"}, "values": {"gap_slope_with_pressure_meV_per_GPa": 209, "gap_slope_with_log_volume_eV": -4.1, "least_direct_gap_slope_with_log_volume_eV": -4.1, "hydrostatic_bulk_modulus_GPa": 19.6}, "measured": ["The measured bulk modulus is 16.3 GPa, extrapolated to zero pressure, where this structure is unstable, at 300 K, by x-ray diffraction under compression, on a polycrystal (Farla et al., Journal of Applied Physics, 2025).", "A bulk modulus that is fitted to volumes under pressure depends on how fast the fit lets it rise with pressure, and can be off by several per cent. At room temperature it also tends to lie below its value at 0 K.", "Measured on RbBr (NaCl structure, Fm-3m): pressure slope of the gap 179 meV/GPa (from exciton energy shift)."], "ground_state": {"method": "r²SCAN+rVV10", "program": "dft", "energy_above_hull_meV_per_atom": 0, "band_gap_eV": 4.89, "magnetic_order": "none"}, "notes_on_the_results": {"notes": ["With 2% less and more volume (steps of 0.02 in ln V), and the shape and atoms relaxed, the pressure changes by +0.41 and −0.37 GPa, which is a bulk modulus of 19.6 GPa.", "The r²SCAN+rVV10 gap changes by +84 meV when squeezed and by −80 meV when stretched, so dE/d ln V is −4.10 eV and dE/dP is 208.9 meV per GPa.", "The least direct gap changes by +83 meV when squeezed and by −81 meV when stretched, so its dE/d ln V is −4.10 eV and its dE/dP is 208.9 meV per GPa."]}, "run_times": {"this_property": ["r²SCAN+rVV10 relaxation in a fixed cell, 3 runs (2 atoms, 9×9×9 k-mesh, 1 step): 3 to 6 s each on 4 vCPUs, summing to 14 s.", "r²SCAN+rVV10 single point with band energies, 3 runs (2 atoms, 128 k-points, bands at 20 k-points): 4 s each on 4 vCPUs (AMD EPYC), summing to 12 s.", "Together these used 1.7 vCPU-minutes."]}}